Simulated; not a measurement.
{"formula": "Ir2CrAl", "space_group": "I4/mmm", "property": "optical response and colour of a metal", "method": {"name": "r²SCAN", "program": "dft", "known_error": "In our tests on 21 metals, its reflectance near 633 nm missed the measured one by 4 percentage points in the median, but by 19 to 28 in copper, TiN and AuAl₂, and in an earlier test by 38 in VN."}, "notes": ["The spectrum is that of independent particles, without local fields or spin–orbit coupling. The free electrons' damping isn't calculated, but taken as 0.1 eV. The transitions between bands are smeared by 0.1 eV, and their lifetimes, which would smooth peaks and dips, are left out.", "A reflectance is a flat surface's at normal incidence, and the colour is that of its mirror reflection in daylight. They and ε are means over polarisations. The film is free-standing and has that mean ε, and the sunlight is AM1.5G. The sphere is far smaller than the wavelength, and a value for a range is a mean over photon energy.", "These are the figures of the magnetic order that is given, and can change much with that order. The plasma energy and colour can be far off if the moments are false. Its magnetic order, with its orbitals, has less symmetry than the structure, and so adds to any difference between polarisations. Domains, or warmth, would average that part out.", "The lowest plasmon is taken as the first energy at which ε₁ rises through zero with an ε₂ under 2, or under 5 if that zero is sharp. The strongest peak of energy loss can lie far higher. Over 8 eV ε₁ often grazes zero, so the plasmon can be many eV wide, and another zero could have counted. Its energy hasn't been tested against measurement.", "The remaining notes are on the crystal's structure and ground state.", "r²SCAN puts the magnetic metals Cr, Fe and Co too low in energy beside many of their compounds, so one that has been made can seem unstable, most of all where that element is among its competing phases.", "r²SCAN can give a metal moments that are too large, or that the real one lacks, and can choose the wrong order."], "values": {"unscreened_plasma_energy_of_free_electrons_eV": 3.05, "polarisation_of_plasmon_and_onset": "along c", "lowest_plasmon_eV": 21.38, "interband_onset_eV": null, "reflectance_percent": {"450 nm": 57, "550 nm": 57, "633 nm": 56, "650 nm": 56}, "permittivity_at_633_nm": {"ε1": 14, "ε2": 29}, "interband_ε2": {"0.5 eV": 35, "0.75 eV": 22, "1 eV": 22, "1.25 eV": 25, "1.5 eV": 28, "2 eV": 28, "3 eV": 21, "5 eV": 10}, "colour_CIELAB": {"L*": 80, "a*": -2, "b*": -1, "C*": 2}, "sunlight_absorbed_by_an_opaque_piece_percent": 43, "daylight_through_a_10_nm_film_percent": 14, "width_of_hyperbolic_range_eV": null, "absorption_of_a_small_sphere_in_water_um2_per_um3": {"400 to 700 nm": 9.2, "700 to 1350 nm": 2.9}, "mean_interband_ε2_from_800_to_2500_nm": 25}, "structure": {"cell": {"a": 4.05, "c": 6.653}, "sites": [["Ir", "4d", 0, 0.5, 0.25], ["Cr", "2a", 0, 0, 0], ["Al", "2b", 0, 0, 0.5]], "relaxed_in": "r²SCAN", "starting_structure": "a calculated one from the Alexandria database"}, "ground_state": {"method": "r²SCAN", "program": "dft", "energy_above_hull_meV_per_atom": 23, "magnetic_order": "antiferromagnetic"}, "notes_on_the_results": {"notes": ["The free electrons' plasma energy is 3.05 eV (1.8 across c and 4.6 along c). The plasmon is given for light polarised along c, where the crystal conducts best. That polarisation's ε₁ first rises through zero at 1.15 eV, but with an ε₂ of 32 that is too damped to count as a plasmon. The lowest zero that is sharp, or has little loss, is the plasmon at 21.38 eV.", "Up to 8 eV, the mean ε₂ of the transitions between bands has a local peak of 32 at 2.4 eV. For light polarised along c, the ε₂ of the transitions between bands is already over 1 at 0.3 eV, the lowest energy that is looked at, so no onset is given. A clear window, in which it stays under 1 just above the plasmon, is looked for only where the plasmon lies under 5 eV.", "At 633 nm, depending on the polarisation, it reflects 56% across c and 54% along c, a contrast of 3 points by the unrounded values.", "The absorption of a small sphere of it in water has no strong, clear peak between 0.5 and 5 eV, but rises to 53 μm² per μm³ by 5 eV. The sphere's plasmon needs ε₁ near −3.5 and a small ε₂.", "From 2.34 eV to 3.52 eV, ε₁ is negative for one polarisation and positive for another, and that is the widest of several such stretches. But to count as hyperbolic it has to be larger in size than ε₂ in both, and no such range is 0.05 eV wide. Within that stretch it comes nearest at 2.56 eV, where ε is 5.7 + 34i across c and −3.7 + 21i along c.", "The order of its spins splits polarisations that the structure makes alike, so its contrast between polarisations and any hyperbolic range may owe something to that order, and aren't given as values."]}, "run_times": {"this_property": ["r²SCAN single point with independent-particle optics (8 atoms, 2,304 k-points, 1,152-point k-mesh for the optics, 117 bands, k·p interpolation between the k-points, spin-polarised): 3.4 min on 16 vCPUs (Intel Xeon)."]}}